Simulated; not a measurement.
{"formula": "Na3Li(SO4)2·6H2O", "space_group": "R3c", "property": "relaxed structure and ground state", "method": {"name": "MS2", "program": "VASP 6.6.1", "in_general": "The crystal is relaxed with density functional theory in VASP, a plane-wave PAW code, using MS2, a meta-GGA functional, with spin. DFT starts from a learned potential's guess (PET-MAD or PET-OMat) where that lies near the starting structure, and from the starting structure too where the guess goes far. A few collinear magnetic orders are tried wherever a moment survives, and the relaxation keeps the starting symmetry unless such an order lowers it. All this is at 0 K, for perfectly ordered crystals, without zero-point energy, spin–orbit coupling, a Hubbard U or long-range dispersion forces. VASP gives the energies, forces and stresses, and our own optimiser moves the atoms and the cell, with the stress corrected for the finite cutoff. In our tests, runs on one structure settled in states up to 0.17 eV per atom apart, and volumes were up to 8% too small."}, "structure": {"cell": {"a": 8.409, "c": 30.158}, "sites": [["Na", "18b", 0.0279, 0.2654, 0], ["Li", "6a", 0, 0, 0.2598], ["H", "18b", -0.0008, 0.3252, 0.8742], ["H", "18b", 0.0404, 0.4371, 0.459], ["H", "18b", 0.1023, 0.3399, 0.4252], ["H", "18b", 0.1497, 0.4589, 0.2388], ["S", "6a", 0, 0, 0.149], ["S", "6a", 0, 0, 0.3982], ["O", "6a", 0, 0, 0.1973], ["O", "6a", 0, 0, 0.4473], ["O", "18b", 0.0622, 0.1886, 0.3814], ["O", "18b", 0.1214, 0.43, 0.2074], ["O", "18b", 0.1473, 0.4293, 0.4495], ["O", "18b", 0.1866, 0.4865, 0.2984]], "relaxed_in": "MS2", "starting_structure": "a calculated one from the Open Quantum Materials Database", "before_relaxation": {"space_group": "R3c", "cell": {"a": 8.251, "c": 29.656}, "sites": [["Na", "18b", 0.03, 0.2608, 0], ["Li", "6a", 0, 0, 0.2619], ["H", "18b", 0.0055, 0.3261, 0.8746], ["H", "18b", 0.0327, 0.4371, 0.4593], ["H", "18b", 0.0995, 0.3383, 0.4242], ["H", "18b", 0.1503, 0.4543, 0.2407], ["S", "6a", 0, 0, 0.1489], ["S", "6a", 0, 0, 0.3978], ["O", "6a", 0, 0, 0.198], ["O", "6a", 0, 0, 0.4479], ["O", "18b", 0.0655, 0.1936, 0.3806], ["O", "18b", 0.121, 0.4247, 0.2082], ["O", "18b", 0.1422, 0.4257, 0.4503], ["O", "18b", 0.1828, 0.4827, 0.2978]]}}, "values": {"volume_Å3_per_atom": 9.62, "density_g_per_cm3": 2.03, "formation_energy_eV_per_atom": -1.373, "band_gap_eV": 5.58, "least_direct_gap_eV": 5.58, "magnetic_order": "none"}, "notes_on_the_results": {"notes": ["Relaxed Na₃Li(SO₄)₂·6H₂O: space group R3c, 64 atoms in the primitive cell, 9.62 Å³ per atom, 2.03 g/cm³", "Neighbours: Na has 6 O at 2.34 to 2.65 Å [NaO₆ octahedron, uneven bonds, angles 77 to 105°]. Li has 4 O (1 at 1.88 and 3 at 1.95 Å) [LiO₄ tetrahedron]. H1, H2 and H4 have 1 O at 0.97 to 0.98 Å, and face 1 O at 1.82 to 1.93 Å (O–H···O 162 to 174°). H3 has 1 O at 0.98 Å, and faces 1 O at 1.75 Å (O–H···O 170°). S1 and S2 have 4 O at 1.46 to 1.49 Å. O1 has 1 S at 1.46 Å and 1 Li at 1.88 Å. O2 has 1 S at 1.48 Å and 3 Na at 2.65 Å. O3 and O6 have 1 S at 1.49 Å and 1 Na at 2.34 to 2.48 Å. O4 has 2 H at 0.97 and 0.98 Å (104° apart) and 2 Na at 2.36 Å (Na–O–Na 102°). O5 has 2 H at 0.98 Å (105° apart), 1 Li at 1.95 Å and 1 Na at 2.42 Å. The shortest Na–Na distance is 3.68 Å and Na–Li 3.77 Å.", "Formation energy: −1.373 eV per atom, from bcc Na (space group Im-3m), bcc Li (space group Im-3m), H₂ molecules, orthorhombic S₈ (space group Fddd) and O₂ molecules.", "Magnetism: no moments survive from a start with parallel spins.", "Band gap (MS2): 5.58 eV, direct, at Γ."]}, "run_times": {"this_calculation": ["The learned potential PET-MAD, first guess at the structure, which DFT may not use (64 atoms): 16 s on 4 vCPUs (Intel Xeon).", "VASP, MS2 single point, 2 runs (64 atoms): 6.1 min (16 k-points, spin-polarised, light settings) and 7.3 min (36 k-points) on 16 vCPUs (AMD EPYC).", "The learned potential PET-OMat, finite-difference Hessian to precondition DFT's relaxation (64 atoms): 19 s on 4 vCPUs (Intel Xeon).", "VASP, MS2 relaxation (64 atoms, 16 k-points, 5 steps): 18 min on 16 vCPUs (AMD EPYC).", "VASP, MS2 single point with band energies, 2 runs (64 atoms, 25 k-points): 8.7 min (bands at 4 k-points) and 24 min (bands at 30 k-points) on 16 vCPUs (AMD EPYC).", "Together these used 17 vCPU-hours."]}}